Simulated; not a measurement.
{"formula": "SrIn2Se4", "space_group": "Fddd", "property": "surface energy and band edges", "of": {"face": "(0 0 1)", "terminations": ["half a plane of Se, with 1.5 Sr (out of 2 Sr) at 0.72 Å, 2 Se at 1.48 Å, In at 2.28 Å, In at 3.22 Å, 4 Se at 3.47 Å, In at 3.71 Å, In at 4.66 Å, 2 Se at 5.46 Å, 2 Sr at 6.21 Å, 2 Se at 6.97 Å and In at 7.77 Å beneath it as cut", "0.5 Sr (out of 2 Sr), with half a plane of Se at 0.79 Å and In at 1.56 Å beneath it as cut"]}, "method": {"name": "r²SCAN+rVV10 on a slab", "program": "dft"}, "notes": ["The cut isn't flat, but goes round some atoms.", "The cut breaks 8.1 Sr–Se (3.23 to 3.34 Å) and 2.7 In–Se (2.55 to 2.63 Å) bonds per nm², for the two new faces together.", "The slab's two sides differ, so its energy and stress are their means, and any pair of numbers is in the order of the terminations.", "The slab is bare and stoichiometric. A learned potential (PET-OMat) chose its cut.", "The remaining notes are on the crystal's structure and ground state.", "The gap in r²SCAN+rVV10 is typically 20 to 30% too narrow, by our tests."], "caution": "Some of these results are doubtful; see the notes after them.", "values": {"mean_surface_energy_J_per_m2": null, "ionisation_energy_eV": null, "electron_affinity_eV": null}, "structure": {"origin_choice": 2, "cell": {"a": 13.551, "b": 21.907, "c": 21.977}, "sites": [["Sr", "8a", 0.125, 0.125, 0.125], ["Sr", "8b", 0.125, 0.125, 0.625], ["Sr", "16f", 0.125, 0.3722, 0.125], ["In", "32h", 0.0883, 0.0001, 0.9458], ["In", "32h", 0.1248, 0.2506, 0.4888], ["Se", "32h", 0.0014, 0.0901, 0.4999], ["Se", "32h", 0.0012, 0.3409, 0.2498], ["Se", "32h", 0.0094, 0.0014, 0.1577], ["Se", "32h", 0.0178, 0.2514, 0.5889]], "relaxed_in": "r²SCAN+rVV10", "starting_structure": "a calculated one from the Materials Project", "slab": {"atoms": 112, "thickness_A": 22.0, "surface_cell": {"a": 12.88, "b": 12.88, "gamma": 116.5}}}, "ground_state": {"method": "r²SCAN+rVV10", "program": "dft", "energy_above_hull_meV_per_atom": 0, "magnetic_order": "none"}, "notes_on_the_results": {"notes": ["As cut, the slab has an electric field inside, from a polar cut or from charge that passes between its sides, and it wasn't relaxed. Another termination of this face needn't have one. Such a field tilts a slab's levels, and makes its energy depend on its thickness. So its figures are unreliable, and none is given as a value."], "on_the_method": {"known_error": "None applies, since it gives no value."}}, "run_times": {"this_property": ["The learned potential PET-OMat, first guess at the structure, which DFT may not use (56 atoms): 14 s on 4 vCPUs (Intel Xeon).", "The learned potential PET-OMat, screening and relaxations of candidate slabs, 4 runs: from 75 s (at most 128 atoms, 1 face) to 10 min (at most 128 atoms, 9 faces) on 16 vCPUs (AMD EPYC), summing to 25 min.", "r²SCAN+rVV10 single point, 28 runs: from 9 s (56 atoms, 1 k-point, cell with vacuum) to 5.7 min (112 atoms, 25 k-points, cell with vacuum) on 16 vCPUs, summing to 40 min.", "r²SCAN+rVV10 single point (168 atoms, 16 k-points, cell with vacuum): 18 min on 32 vCPUs (Intel Xeon).", "r²SCAN+rVV10 relaxation in a fixed cell, 10 runs (4 k-points, cell with vacuum): from 52 s (56 atoms, 5 steps) to 4.8 min (168 atoms, 7 steps) on 16 vCPUs, summing to 23 min.", "r²SCAN+rVV10 single point with band energies, 7 runs: from 14 s (56 atoms, 4 k-points, bands at 1 k-point) to 15 min (112 atoms, 4 k-points, bands at 14 k-points, cell with vacuum) on 16 vCPUs, summing to 45 min.", "HSE06 single point with band energies (56 atoms, 4 k-points, bands at 2 k-points): 63 s on 32 vCPUs (AMD EPYC).", "HSE06 single point, 5 runs (1 k-point, cell with vacuum): from 46 s (56 atoms) to 2.8 min (112 atoms) on 16 vCPUs (AMD EPYC), summing to 6.3 min.", "Together these used 47 vCPU-hours.", "These runs were for 7 cuts of its faces together."]}}